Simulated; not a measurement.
{"film": "organosilicate glass (SiCOH) with one methyl group to each Si", "gas": "H₂", "method": "Plane-wave PAW DFT in VASP 6.6.1, at Γ, in fixed periodic cells with one neutral molecule or atom of the gas. The learned potential PET-MAD-S 1.6, with D3, proposed the sites and paths, and chose the optimiser's steps. Any structure here was then relaxed on r²SCAN+rVV10's own forces, with a cutoff of 400 eV and VASP's standard PAW datasets for most non-metals. Those settings also gave the vibrations, and leave multiple bonds such as N₂'s about 1% too long. Energies are single points at those structures, with more accurate datasets and a cutoff of 600 eV, in r²SCAN+rVV10, rev-vdW-DF2, PBE0-D3(BJ) and r²SCAN. The last lacks long-range dispersion, and any of them may prefer another site or path than the first's. Spin is assumed to be absent. Energies have no zero-point or thermal term, unless they say so.", "cells": "The film is modelled by 5 periodic cells, with no surface, which were chosen from 12 for a low energy and a wide gap. Each was built from chosen groups, with no dangling bond, by Wooten, Winer and Weaire's bond switching on our own rough springs, at a chosen 1.3 g/cm³, so its chemistry is assumed, and a deposited film has more defects. The learned potential PET-MAD-S 1.6 then relaxed each, with or without a brief anneal, and kept whichever of 70 or more local disturbances lowered it, and r²SCAN+rVV10 relaxed it to zero stress. This case tried 5 of them, with their atoms relaxed again in VASP.", "check_against_measurements": "This case has no verdict of its own. r²SCAN+rVV10's medians, with zero-point energy, were compared with measurements by marks that were set beforehand. For He, Ne, H₂, O₂, Ar and N₂ in plain, melt-quenched amorphous SiO₂ they're 0.07 eV from silica glass's heats of solution on average, and five bind too strongly. That passes the mark of 0.1 eV, but is 64% of their mean size, so it shows little more than that they're small. SiO₂ of ordinary density that was built by bond switching does the same.", "known_errors": "These are in r²SCAN+rVV10, with percentages of the values' mean size. A case's cells scatter by 0.12 eV (33%) on average, as a standard deviation, so a median of five is itself rough. In cells of 22 films, nearly all of light elements, eight k-points, relaxing at the final settings, or single points in a second code (our DFT code) each moved the value by at most 0.006 eV (under 2%) on average, as did eight copies of the cell with one molecule, in the learned potential. A harder search from another seed found a site more than 0.05 eV lower in 1 of 30 cells, by 0.38 eV (57% of that one).", "film_alone": {"atoms_in_a_cell": {"Si": 22, "C": 22, "O": 33, "H": 66}, "density_g_per_cm3": 1.49, "median_gap_at_Γ_eV": {"r²SCAN+rVV10": 5.89, "rev-vdW-DF2": 5.12, "PBE0-D3(BJ)": 7.6, "r²SCAN": 6.04}}, "definitions": "A cell's energy of solution is that of moving one molecule or atom from the vacuum to the lowest site found in that cell, and is negative where it binds. The gas has to stay whole, with no new covalent bond, though it may bind to a metal's ion, and H₂O, NH₃, HF and H₂ to any cation. The potential relaxed it from dozens of starts in each cell, and r²SCAN+rVV10 from the lowest few of those. A real film also has rare sites that cells so small lack, which could hold the first of a gas more tightly. The gas's vibrations are harmonic, with the film held. One whose force constant is negative or under 0.05 eV/Å² is listed as soft, and is raised to that wherever it's used. The film's strain energy is that of its atoms as they stand, with the gas taken away, minus the relaxed film's. Two of the film's atoms count as bonded up to 0.33 Å beyond their covalent radii's sum, but not a metal to a metal, Si or Ge, nor two cations that only share an edge. A bond is listed as broken or made only if their distance also changes by more than 0.5 Å.", "cells_with_a_value": 5, "free_gas_in_r²SCAN+rVV10": {"bonds_Å": [0.742], "wavenumbers_per_cm": [4400]}, "median_energy_of_solution_eV": {"r²SCAN+rVV10": -0.11, "rev-vdW-DF2": -0.12, "PBE0-D3(BJ)": -0.12, "r²SCAN": -0.03}, "methods_with_dispersion_agree": {"on_the_sign": true, "spread_eV": 0.01, "as_a_percent_of_r²SCAN+rVV10's": 9}, "r²SCAN+rVV10's_median_with_the_gas's_zero-point_energy_eV": -0.04, "by_cell": {"cell 1": {"energy_above_the_free_gas_eV": {"r²SCAN+rVV10": -0.11, "rev-vdW-DF2": -0.14, "PBE0-D3(BJ)": -0.14, "r²SCAN": -0.04}, "r²SCAN+rVV10": {"zero-point_energy_above_the_free_gas's_eV": 0.05, "gas's_wavenumbers_per_cm": ["soft", 130, 140, 220, 230, 4350], "gas's_bonds_Å": [0.746], "nearest_contacts_Å": "H···H 2.46, H···H 2.61, H···H 2.72, H···O 2.78, H···H 2.80, H···O 2.92", "gas's_Bader_charge": 0.0, "from_its_centre_to_the_untouched_film's_nearest_atom_Å": 2.7, "film's_largest_move_Å": "H 0.09", "film's_strain_energy_eV": 0.0, "film's_bonds_changed": "none", "gas's_atoms_from_its_centre_Å": "H -0.35 0.07 0.09; H 0.35 -0.07 -0.09", "film's_atoms_within_4_Å_of_that_centre": "H -1.35 1.60 1.74; H -0.10 -1.85 2.00; H -1.61 -1.97 -1.35; H -2.75 0.52 -0.82; O 2.39 -1.31 -1.53; O 2.58 1.29 -1.40; O 2.82 1.12 1.22; H -1.11 1.51 -2.72; H 0.55 0.73 3.29; H -1.17 -3.29 -0.27; H 0.54 2.15 -2.74; Si 2.85 2.15 -0.05; O 1.62 3.21 0.10; C -1.97 -2.90 -0.91; O 1.55 -3.31 -0.07; C 0.30 -2.78 2.41; C -2.00 2.28 2.30; Si 3.16 -0.03 -2.16; O -3.24 -1.62 1.28; C -0.50 2.37 -3.00; Si 2.19 -2.91 -1.51; C -3.81 0.81 -0.89"}}, "cell 2": {"energy_above_the_free_gas_eV": {"r²SCAN+rVV10": -0.08, "rev-vdW-DF2": -0.1, "PBE0-D3(BJ)": -0.1, "r²SCAN": 0.0}, "r²SCAN+rVV10": {"zero-point_energy_above_the_free_gas's_eV": 0.06, "gas's_wavenumbers_per_cm": ["soft", 140, 190, 240, 270, 4370], "gas's_bonds_Å": [0.745], "nearest_contacts_Å": "H···H 2.50, H···H 2.58, H···H 2.61, H···H 2.83, H···O 2.87, H···H 2.94", "gas's_Bader_charge": 0.0, "from_its_centre_to_the_untouched_film's_nearest_atom_Å": 2.37, "film's_largest_move_Å": "H 0.28", "film's_strain_energy_eV": 0.01, "film's_bonds_changed": "none", "gas's_atoms_from_its_centre_Å": "H -0.08 -0.34 0.13; H 0.08 0.34 -0.13", "film's_atoms_within_4_Å_of_that_centre": "H 2.41 -0.57 0.76; H 0.21 -0.90 -2.43; H -2.47 -0.70 -0.51; H -1.78 -0.24 2.39; H -2.36 1.17 1.50; O 0.77 1.11 2.81; O 0.32 -1.49 2.74; H -0.26 3.11 -1.06; C -2.07 0.81 2.49; Si 1.46 -0.36 2.99; C 2.83 -0.50 1.77; C -0.49 -1.22 -3.21; C -3.00 -1.01 -1.42; H 1.21 3.25 -0.10; H 2.13 -2.31 -1.57; O 0.88 -3.36 1.01; Si -0.66 1.81 3.14; Si -1.96 -2.10 -2.50; H -3.30 -0.10 -1.96; H -0.79 -0.32 -3.75; C 0.63 3.72 -0.90; Si 0.15 -3.07 2.43; H 3.46 0.39 1.80"}}, "cell 3": {"energy_above_the_free_gas_eV": {"r²SCAN+rVV10": -0.11, "rev-vdW-DF2": -0.12, "PBE0-D3(BJ)": -0.12, "r²SCAN": -0.03}, "r²SCAN+rVV10": {"zero-point_energy_above_the_free_gas's_eV": 0.06, "gas's_wavenumbers_per_cm": ["soft", 170, 240, 260, 310, 4350], "gas's_bonds_Å": [0.746], "nearest_contacts_Å": "H···H 2.63, H···H 2.66, H···H 2.66, H···H 2.70, H···O 2.72, H···H 2.79", "gas's_Bader_charge": 0.0, "from_its_centre_to_the_untouched_film's_nearest_atom_Å": 2.46, "film's_largest_move_Å": "H 1.78", "film's_strain_energy_eV": 0.01, "film's_bonds_changed": "none", "gas's_atoms_from_its_centre_Å": "H -0.36 -0.09 0.05; H 0.36 0.09 -0.05", "film's_atoms_within_4_Å_of_that_centre": "H 0.26 -0.03 2.61; H -0.88 0.61 -2.46; H -0.23 2.57 -0.97; H 1.10 -1.16 -2.28; H 1.37 0.56 -2.61; O -2.74 0.28 1.31; O 2.28 1.90 1.07; C 1.25 0.10 3.06; H 3.18 -0.86 0.51; C 1.73 -0.45 -2.83; H 1.89 -0.72 2.71; O -3.14 -0.93 -1.02; C -1.87 0.92 -2.81; H -2.16 1.83 -2.27; H 2.75 -0.52 -2.43; Si 1.95 1.74 2.66; H -0.25 -3.04 -2.21; C 0.05 3.62 -1.03; O -1.54 2.08 2.76; Si -3.76 -0.67 0.46; H -2.40 3.03 -0.17; H -0.98 -3.48 1.50; Si -2.90 1.79 1.91; H 1.63 -3.51 -0.62; H 0.15 4.00 0.00"}}, "cell 4": {"energy_above_the_free_gas_eV": {"r²SCAN+rVV10": -0.09, "rev-vdW-DF2": -0.11, "PBE0-D3(BJ)": -0.12, "r²SCAN": -0.03}, "r²SCAN+rVV10": {"zero-point_energy_above_the_free_gas's_eV": 0.05, "gas's_wavenumbers_per_cm": ["soft", 120, 200, 200, 240, 4360], "gas's_bonds_Å": [0.746], "nearest_contacts_Å": "H···H 2.54, H···O 2.68, H···H 2.83, H···H 2.88, H···H 2.91, H···H 2.93", "gas's_Bader_charge": 0.0, "from_its_centre_to_the_untouched_film's_nearest_atom_Å": 2.7, "film's_largest_move_Å": "H 0.06", "film's_strain_energy_eV": 0.0, "film's_bonds_changed": "none", "gas's_atoms_from_its_centre_Å": "H 0.22 -0.19 0.23; H -0.22 0.19 -0.23", "film's_atoms_within_4_Å_of_that_centre": "H 1.00 -2.53 -0.40; H -2.62 -0.65 1.01; H 2.10 1.97 -0.41; O -2.45 1.17 -1.34; H -1.30 2.54 1.04; H -0.58 1.75 2.45; H 2.37 -2.10 0.63; O -0.30 2.24 -2.36; H 0.96 3.16 0.24; C 1.73 -2.93 0.31; H -1.96 -2.49 -1.39; C -1.43 2.36 2.11; H 0.08 -1.70 3.05; C 1.72 2.99 -0.53; H 1.29 -1.86 -2.69; H -2.34 1.77 2.23; H 1.19 -3.30 1.18; C -3.64 -0.26 0.87; Si -1.85 1.94 -2.64; Si -3.85 0.52 -0.79; H -0.22 -1.70 -3.60"}}, "cell 5": {"energy_above_the_free_gas_eV": {"r²SCAN+rVV10": -0.11, "rev-vdW-DF2": -0.13, "PBE0-D3(BJ)": -0.13, "r²SCAN": -0.03}, "r²SCAN+rVV10": {"zero-point_energy_above_the_free_gas's_eV": 0.06, "gas's_wavenumbers_per_cm": [120, 150, 190, 240, 290, 4350], "gas's_bonds_Å": [0.747], "nearest_contacts_Å": "H···H 2.47, H···H 2.61, H···H 2.61, H···O 2.80, H···H 2.90, H···H 2.95", "gas's_Bader_charge": 0.0, "from_its_centre_to_the_untouched_film's_nearest_atom_Å": 2.39, "film's_largest_move_Å": "H 0.20", "film's_strain_energy_eV": 0.01, "film's_bonds_changed": "none", "gas's_atoms_from_its_centre_Å": "H -0.28 -0.06 0.24; H 0.28 0.06 -0.24", "film's_atoms_within_4_Å_of_that_centre": "H 0.33 -2.25 1.19; H 0.82 2.05 1.36; H -1.09 1.14 -2.17; H -0.92 -2.61 -1.10; H 2.26 -2.01 0.22; H 2.09 0.30 2.23; O 2.70 0.37 -1.60; H -2.60 0.27 -1.92; H -1.59 2.33 1.78; O -1.37 -0.56 3.06; C -2.14 1.09 -2.47; C 0.41 -2.61 2.22; O 1.43 -1.61 -2.77; C 1.21 3.06 1.46; H 1.30 -2.15 2.66; Si 2.82 -1.20 -2.01; O -3.40 -0.02 1.48; C -0.34 -3.46 -1.47; C 3.04 -2.24 -0.51; O 0.45 3.63 -1.21; H 0.33 -3.79 -0.67; Si -2.65 0.42 2.86; H -2.62 2.02 -2.16; Si -1.13 -2.18 3.13"}}}, "run_times": ["r²SCAN+rVV10 relaxation and vibrations of the free gas, in VASP (2 atoms): 198 s on 16 vCPUs (AMD EPYC).", "single points in r²SCAN+rVV10, then rev-vdW-DF2, then r²SCAN, then PBE0-D3(BJ), in VASP, 16 runs (2 to 145 atoms): 162 to 1,418 s each on 16 vCPUs (AMD EPYC, Intel Xeon).", "r²SCAN+rVV10 relaxation of the film alone, in VASP, 9 runs (143 atoms): 229 to 695 s each on 16 vCPUs (AMD EPYC, Intel Xeon).", "the search for sites and paths with the learned potential PET-MAD-S 1.6, 5 runs (145 atoms): 2,276 to 4,882 s each on 16 vCPUs (AMD EPYC, Intel Xeon).", "r²SCAN+rVV10 relaxation of the gas at a site, in VASP, 20 runs (145 atoms): 149 to 458 s each on 16 vCPUs (AMD EPYC, Intel Xeon).", "r²SCAN+rVV10 search for the saddle at a top, in VASP, 44 runs (145 atoms): 287 to 1,595 s each on 16 vCPUs (AMD EPYC, Intel Xeon).", "r²SCAN+rVV10 relaxations from both sides of the highest top, in VASP, 5 runs (145 atoms): 922 to 1,667 s each on 16 vCPUs (AMD EPYC, Intel Xeon).", "single points in r²SCAN+rVV10, in VASP, 10 runs (143 atoms): 220 to 440 s each on 16 vCPUs (AMD EPYC, Intel Xeon).", "r²SCAN+rVV10 vibrations of the gas in the held film, in VASP, 10 runs (145 atoms): 475 to 712 s each on 16 vCPUs (AMD EPYC, Intel Xeon)."]}